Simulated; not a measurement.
{"material": "amorphous SiO₂/largely crystalline HfO₂ with an oxide layer of 50% Al and 50% Be, at 3.6×10¹⁴ cations/cm²", "family": "thinner and thicker dipole layers between amorphous silica and largely crystalline hafnia", "design": {"dopant": "Be", "codopant": "Al", "share": 50, "cations": 4}, "added_cations_1e14_per_cm2": {"Al": 1.81, "Be": 1.81}, "method": "Learned potentials made this structure. NEP89 quenched the two films, and PET-MAD relaxed them, and then, with every mass set to 25 u, melted the middle of the stack at 5000 K, held it at 3200 K for 4.5 ps, cooled it to 1400 K in 9 ps and then to 100 K, and relaxed it. r²SCAN at 500 eV (PAW, Γ point, dipole correction) then relaxed it for up to 12 steps, towards 0.12 eV/Å. Atoms tagged 0 stayed where the potentials put them, and those tagged 2 moved as one body. The undoped stacks' and crystalline oxides' values were calculated beforehand in the DFT code, with the same PAW files. A threshold shift is the vacuum step of a blank, which is the same stack with a layer of HfO₂, less this stack's. The blank's layer has as many cations as this one. What HSE06 adds to the blank is taken from a blank with eight. No cell was tested for whether bonds still join the silica to the hafnia.", "check_against_measurements": "At this dose the method failed its check. With La, Al and Y, mean shifts from the blank were 0.165 V off, where predicting no shift gives 0.166, though the three came out in the measured order. From the stack with no layer, which wasn't the check's zero, they were 0.05 V off. The measured values were interpolated or scaled from other doses, and the other elements and quantities are unchecked at this one. Measured with Al alone, in other stacks: +40 mV for each 10¹⁴/cm² (Suarez-Segovia et al., IEEE Electron Device Letters), and +0.12 V for 0.56 nm of its oxide (Zheng et al., IEEE Transactions on Electron Devices, 2022). No measured shift was compared for Be.", "limits": "There is no silicon channel, gate metal or fixed charge, and the layer was put at the interface by hand. The potentials have no explicit long-range electrostatics. PET-MAD's energies favour large dipoles more than r²SCAN's do, so it probably exaggerates differences between layers. The slab's free faces can set its gap. The melt's height is fixed by an assumed volume for each oxide, which the added thickness mostly repeats.", "note": "This is one small glass. Its step scatters from glass to glass by 0.6 to 1.2 V, depending on the layer, so only the mean of many is a prediction. A state's shares are as the DFT code divides it among the atoms, and another division would give other shares.", "zero_of_the_shifts": "The blank only adds HfO₂ to HfO₂, which should shift nothing, yet its vacuum step lies 0.21 ± 0.05 V from that of the stack with no layer, for an unknown cause. So the zero of these shifts is unsure by about that much, and those from the blank were mostly more negative than the measured ones.", "threshold_shift_of_all_cells_V": {"mean": 0.135, "standard_error": 0.071, "cells": 126, "mean_from_the_stack_with_no_layer": 0.341}, "r2SCAN": {"vacuum_step_hafnia_less_silica_eV": -1.433, "slab_gap_eV": 3.745, "highest_filled_state_shares": {"Si": 0.02, "O": 0.95, "Hf": 0.02, "Al": 0.01, "Be": 0.0}, "lowest_empty_state_shares": {"Si": 0.0, "O": 0.39, "Hf": 0.61, "Al": 0.0, "Be": 0.0}, "threshold_shift_V": -0.736, "largest_force_left_eV_per_angstrom": 0.224, "dopants": {"Al": {"effective_coordination_number": 3.94, "oxygen_bond_angstrom": 1.755, "share_of_its_oxygens_on_Si": 0.5, "share_of_its_oxygens_on_Hf": 0.75}, "Be": {"effective_coordination_number": 3.9, "oxygen_bond_angstrom": 1.626, "share_of_its_oxygens_on_Si": 0.25, "share_of_its_oxygens_on_Hf": 1.0}}, "Si_O_Si_bridges": 41, "oxygens_on_one_Si": 14, "O_O_bonds": 0}, "structure_from_the_learned_potentials": {"cell_angstrom": [10.5, 10.5, 28.0], "elements": "Si Si O O Si O Si O Si Si O O O O O O Si O O Si O O Si O O O O O Si O O O O Si O O Si Si O O Si O Si Si O O Si Si O O O O O O Si O O O O O O O Si O O Si O Si Si O O Si O O O O O O Hf O Hf O O O Hf O O O O O O O Hf O O Hf O O O Hf O Hf Hf Hf Hf O Hf O Hf Hf O Hf O O O O O Hf O O Hf Hf O O Hf Hf O O O O O O O O O Hf Hf O O O Hf O Hf Hf O O O O Al Be Al O Be", "tags": "010100001110000111011110010011111110011000011100010101100011100111101110222111122111211111221222111121221221211221212112212121111211122211211112111111111", "positions_angstrom": [[4.026, 0.804, 6.374], [8.104, 1.887, 12.357], [7.85, 9.579, 5.528], [7.906, 6.914, 9.96], [6.425, 9.243, 6.286], [7.815, 1.216, 8.742], [9.622, 6.257, 6.203], [5.628, 2.714, 9.021], [5.21, 7.872, 11.482], [2.744, 2.442, 11.146], [3.265, 4.569, 13.409], [0.784, 2.546, 5.683], [5.471, 4.987, 5.734], [0.204, 5.222, 5.503], [9.85, 6.064, 7.822], [5.399, 7.583, 9.894], [7.096, 2.34, 9.656], [1.953, 9.495, 9.279], [6.724, 6.075, 7.795], [6.464, 6.445, 9.354], [10.368, 4.65, 10.075], [3.63, 3.619, 10.459], [1.7, 4.14, 13.441], [9.876, 7.841, 5.856], [8.093, 5.905, 5.694], [4.664, 9.396, 11.574], [2.8, 4.302, 5.622], [1.184, 4.244, 7.696], [9.034, 4.18, 10.915], [6.986, 1.737, 11.16], [1.528, 6.547, 9.126], [2.063, 1.661, 9.883], [1.824, 7.971, 11.375], [4.724, 4.014, 9.325], [5.691, 5.142, 9.968], [3.598, 0.368, 7.907], [8.024, 10.09, 8.651], [4.293, 5.801, 13.637], [8.48, 5.251, 11.979], [4.524, 2.376, 6.218], [1.084, 0.961, 5.986], [5.212, 10.276, 5.902], [9.383, 9.387, 6.098], [8.847, 8.149, 10.548], [8.703, 0.502, 12.872], [3.604, 1.347, 12.001], [1.238, 4.073, 6.084], [2.177, 0.593, 8.696], [4.113, 4.438, 7.875], [7.262, 8.098, 16.896], [6.049, 7.687, 5.887], [4.102, 6.857, 12.318], [2.629, 0.649, 5.505], [8.092, 9.527, 10.147], [6.213, 0.038, 14.995], [6.734, 9.429, 7.888], [9.28, 9.691, 7.703], [1.032, 0.646, 7.574], [7.991, 3.704, 9.73], [1.643, 3.163, 12.125], [3.482, 6.778, 14.692], [10.432, 10.447, 5.405], [4.257, 4.004, 6.317], [7.597, 9.675, 14.806], [7.377, 2.688, 13.556], [1.336, 8.066, 9.821], [10.233, 8.191, 9.778], [0.467, 5.274, 8.716], [4.264, 0.024, 12.683], [9.084, 8.022, 12.139], [3.227, 9.7, 13.643], [6.55, 6.152, 6.201], [5.47, 9.808, 21.784], [7.935, 8.388, 20.441], [2.92, 9.931, 21.897], [0.734, 5.407, 13.742], [1.429, 3.165, 14.758], [0.214, 1.185, 19.927], [2.624, 3.214, 16.67], [10.443, 9.959, 21.94], [9.771, 1.385, 21.587], [5.538, 0.468, 13.572], [0.079, 8.016, 19.753], [6.524, 3.47, 18.068], [9.538, 4.722, 21.454], [7.908, 4.457, 16.018], [8.282, 6.918, 14.441], [9.927, 6.073, 17.012], [3.903, 2.874, 18.275], [9.1, 2.663, 18.09], [3.031, 6.589, 21.824], [7.959, 4.536, 20.27], [5.562, 1.596, 17.863], [0.535, 3.048, 21.733], [8.404, 6.414, 21.915], [6.691, 9.993, 20.214], [0.658, 8.128, 14.205], [2.918, 5.195, 16.976], [5.313, 5.188, 19.762], [10.114, 6.561, 15.077], [5.499, 1.332, 19.978], [2.76, 9.977, 16.817], [4.174, 8.271, 21.335], [1.864, 3.044, 20.208], [5.384, 8.54, 17.499], [2.687, 8.298, 19.921], [1.576, 9.994, 20.29], [6.372, 1.43, 15.892], [4.226, 1.085, 21.588], [10.203, 1.065, 17.831], [0.19, 4.875, 19.809], [9.596, 8.063, 21.492], [0.344, 6.474, 21.796], [5.429, 8.243, 19.603], [2.765, 4.836, 19.98], [10.316, 0.764, 15.76], [5.752, 1.775, 22.595], [4.878, 4.707, 17.832], [9.537, 8.445, 15.949], [8.622, 2.994, 22.296], [6.9, 6.363, 20.397], [8.54, 4.521, 17.885], [8.01, 0.904, 20.866], [4.722, 3.532, 16.023], [4.294, 4.972, 21.489], [9.732, 9.894, 14.129], [1.305, 2.688, 18.026], [6.537, 10.308, 18.253], [0.814, 0.327, 13.465], [3.45, 3.049, 21.658], [1.358, 10.154, 18.169], [4.141, 0.021, 17.967], [3.239, 8.076, 16.958], [5.523, 6.801, 21.771], [2.704, 1.18, 20.066], [1.658, 6.498, 20.226], [6.486, 3.599, 14.998], [9.159, 9.96, 18.301], [5.982, 4.327, 22.275], [7.938, 6.418, 18.648], [2.366, 8.007, 13.218], [5.15, 9.578, 15.758], [9.05, 8.026, 17.891], [6.812, 2.842, 21.356], [5.121, 6.51, 17.033], [2.6, 1.226, 15.785], [9.319, 2.814, 11.758], [5.734, 5.216, 13.975], [7.958, 6.744, 12.699], [3.563, 6.634, 16.365], [1.176, 1.394, 14.738], [6.484, 7.555, 12.353], [7.886, 8.259, 15.476]]}, "structure_after_r2SCAN": {"cell_angstrom": [10.5, 10.5, 28.0], "elements": "Si Si O O Si O Si O Si Si O O O O O O Si O O Si O O Si O O O O O Si O O O O Si O O Si Si O O Si O Si Si O O Si Si O O O O O O Si O O O O O O O Si O O Si O Si Si O O Si O O O O O O Hf O Hf O O O Hf O O O O O O O Hf O O Hf O O O Hf O Hf Hf Hf Hf O Hf O Hf Hf O Hf O O O O O Hf O O Hf Hf O O Hf Hf O O O O O O O O O Hf Hf O O O Hf O Hf Hf O O O O Al Be Al O Be", "tags": "010100001110000111011110010011111110011000011100010101100011100111101110222111122111211111221222111121221221211221212112212121111211122211211112111111111", "positions_angstrom": [[4.026, 0.804, 6.374], [8.159, 1.802, 12.247], [7.85, 9.579, 5.528], [7.899, 6.893, 9.982], [6.425, 9.243, 6.286], [7.815, 1.216, 8.742], [9.622, 6.257, 6.203], [5.628, 2.714, 9.021], [5.127, 7.618, 11.475], [2.771, 2.337, 11.134], [3.344, 4.231, 13.5], [0.784, 2.546, 5.683], [5.471, 4.987, 5.734], [0.204, 5.222, 5.503], [9.85, 6.064, 7.822], [5.388, 7.559, 9.874], [7.098, 2.358, 9.625], [1.951, 9.491, 9.278], [6.724, 6.075, 7.795], [6.464, 6.424, 9.345], [10.405, 4.639, 10.072], [3.69, 3.527, 10.502], [1.728, 4.038, 13.362], [9.876, 7.841, 5.856], [8.093, 5.905, 5.694], [4.327, 9.008, 11.775], [2.8, 4.302, 5.622], [1.184, 4.244, 7.696], [9.068, 4.126, 10.858], [6.958, 1.8, 11.136], [1.539, 6.54, 9.071], [2.051, 1.671, 9.847], [1.844, 7.863, 11.315], [4.718, 3.995, 9.33], [5.696, 5.122, 9.966], [3.598, 0.368, 7.907], [8.024, 10.09, 8.651], [4.383, 5.479, 13.547], [8.524, 5.183, 11.934], [4.524, 2.376, 6.218], [1.084, 0.961, 5.986], [5.212, 10.276, 5.902], [9.383, 9.387, 6.098], [8.847, 8.14, 10.511], [8.687, 0.351, 12.59], [3.503, 1.126, 11.97], [1.238, 4.073, 6.084], [2.177, 0.593, 8.696], [4.113, 4.438, 7.875], [7.302, 7.948, 16.669], [6.049, 7.687, 5.887], [4.137, 6.409, 12.139], [2.629, 0.649, 5.505], [8.087, 9.508, 10.133], [6.335, -0.147, 14.726], [6.734, 9.429, 7.888], [9.28, 9.691, 7.703], [1.032, 0.646, 7.574], [8.017, 3.708, 9.663], [1.648, 3.076, 12.052], [3.627, 6.592, 14.491], [10.432, 10.447, 5.405], [4.257, 4.004, 6.317], [7.7, 9.49, 14.519], [7.576, 2.545, 13.547], [1.352, 8.042, 9.781], [10.243, 8.166, 9.777], [0.467, 5.274, 8.716], [4.118, -0.171, 12.75], [9.058, 8.021, 12.12], [3.115, 9.561, 13.834], [6.55, 6.152, 6.201], [5.495, 9.614, 21.414], [7.96, 8.195, 20.071], [2.945, 9.738, 21.527], [0.952, 5.439, 13.528], [1.205, 3.11, 14.617], [0.268, 0.983, 19.582], [2.675, 2.972, 16.37], [10.468, 9.765, 21.57], [9.796, 1.191, 21.217], [5.537, 0.299, 13.364], [0.117, 7.851, 19.407], [6.723, 3.584, 17.316], [9.563, 4.528, 21.084], [8.529, 4.37, 15.636], [8.283, 6.78, 14.319], [10.196, 6.043, 16.89], [3.916, 2.777, 18.111], [9.096, 2.475, 17.888], [3.056, 6.395, 21.454], [7.984, 4.343, 19.9], [5.44, 1.401, 17.464], [0.56, 2.854, 21.363], [8.429, 6.221, 21.545], [6.716, 9.799, 19.844], [0.742, 7.96, 14.06], [3.018, 4.976, 16.569], [5.39, 4.907, 19.416], [10.121, 6.349, 14.936], [5.524, 1.139, 19.608], [2.67, 9.779, 16.257], [4.2, 8.077, 20.965], [1.889, 2.85, 19.838], [5.392, 8.371, 17.153], [2.712, 8.104, 19.551], [1.601, 9.801, 19.92], [6.566, 1.196, 15.66], [4.251, 0.891, 21.218], [10.186, 0.89, 17.508], [0.139, 4.697, 19.385], [9.622, 7.87, 21.122], [0.369, 6.28, 21.426], [5.438, 8.04, 19.26], [2.79, 4.642, 19.61], [10.209, 0.606, 15.46], [5.777, 1.581, 22.226], [4.92, 4.518, 17.5], [9.586, 8.277, 15.72], [8.647, 2.8, 21.926], [6.926, 6.169, 20.027], [8.837, 4.417, 17.636], [8.035, 0.711, 20.496], [4.78, 2.966, 15.89], [4.319, 4.778, 21.119], [9.733, 9.643, 13.756], [1.324, 2.519, 17.737], [6.428, 10.104, 17.91], [0.756, 0.208, 13.173], [3.476, 2.855, 21.288], [1.368, 9.95, 17.744], [4.048, 0.009, 17.349], [3.254, 7.925, 16.632], [5.548, 6.607, 21.401], [2.73, 0.986, 19.696], [1.683, 6.305, 19.856], [6.796, 3.418, 15.058], [9.11, 9.838, 18.072], [6.008, 4.134, 21.905], [8.044, 6.23, 18.333], [2.452, 7.767, 13.128], [5.291, 9.331, 15.409], [9.112, 7.901, 17.65], [6.837, 2.648, 20.986], [5.143, 6.345, 16.774], [2.457, 1.137, 15.406], [9.368, 2.734, 11.643], [5.804, 4.912, 14.014], [7.945, 6.662, 12.613], [3.614, 6.458, 16.116], [0.982, 1.33, 14.442], [6.432, 7.425, 12.338], [7.96, 8.105, 15.27]]}, "run_times": ["melt and quench of 2 cells with the learned potential PET-MAD, 64 runs (153 atoms): 2,022 to 5,559 s each on 4 vCPUs (AMD EPYC, Intel Xeon).", "r²SCAN relaxation, 128 runs (153 atoms): 87 to 717 s each on 16 vCPUs (AMD EPYC, Intel Xeon).", "HSE06 single point, 4 runs (153 atoms): 352 to 826 s each on 16 vCPUs (AMD EPYC, Intel Xeon)."]}